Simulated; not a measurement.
{"formula": "Cu3SbSe4", "space_group": "I-42m", "property": "relaxed structure and ground state", "method": {"name": "LDA", "program": "dft", "in_general": "The crystal is relaxed with density functional theory in a plane-wave PAW code, using LDA, the local density approximation, with spin. DFT starts from a learned potential's guess (PET-MAD or PET-OMat) where that lies near the starting structure, and from the starting structure too where the guess goes far. A few collinear magnetic orders are tried wherever a moment survives, and the relaxation keeps the starting symmetry unless such an order lowers it. All this is at 0 K, for perfectly ordered crystals, without zero-point energy, spin–orbit coupling, a Hubbard U or long-range dispersion forces.", "caveats": ["Its PAW files were made for PBE, and in tests two programs' LDA formation energies typically differed by 0.01 eV per atom, and by 0.02 in oxides."]}, "structure": {"cell": {"a": 5.568, "c": 11.052}, "sites": [["Cu", "2a", 0, 0, 0], ["Cu", "4d", 0, 0.5, 0.25], ["Sb", "2b", 0, 0, 0.5], ["Se", "8i", 0.2298, 0.2298, 0.1356]], "relaxed_in": "LDA", "starting_structure": "a measured one from the Crystallography Open Database", "before_relaxation": {"space_group": "I-42m", "cell": {"a": 5.661, "c": 11.28}, "sites": [["Cu", "2a", 0, 0, 0], ["Cu", "4d", 0, 0.5, 0.25], ["Sb", "2b", 0, 0, 0.5], ["Se", "8i", 0.2421, 0.2421, 0.1313]]}}, "values": {"volume_Å3_per_atom": 21.41, "density_g_per_cm3": 6.09, "formation_energy_eV_per_atom": -0.148, "band_gap_eV": 0.0, "magnetic_order": "none"}, "measured": ["Measured at an unlisted temperature: a = 5.661 Å and c = 11.280 Å (Zeitschrift für Kristallographie 209, 685, 1994; COD 8104120). The relaxed volume is 5.2% smaller. In the measured cell, the relaxed fractional coordinates put every atom within 0.11 Å of its measured place."], "notes_on_the_results": {"notes": ["Relaxed Cu₃SbSe₄: space group I-42m, 8 atoms in the primitive cell, 21.41 Å³ per atom, 6.09 g/cm³", "Neighbours: Cu1 has 4 Se at 2.35 Å [CuSe₄ tetrahedron, angles 101 to 114°]. Cu2 has 4 Se at 2.34 Å [CuSe₄ tetrahedron, angles 107 to 115°]. Sb has 4 Se at 2.60 Å [SbSe₄ tetrahedron]. Se has 3 Cu (2 at 2.34 and 1 at 2.35 Å) and 1 Sb at 2.60 Å. The shortest Cu–Cu distance is 3.92 Å and Cu–Sb 3.92 Å.", "Formation energy: −0.148 eV per atom, from fcc Cu (space group Fm-3m), rhombohedral Sb (space group R-3m) and trigonal Se (space group P3_121).", "Magnetism: no moments. No lower state came from starting with parallel spins.", "Band gap (LDA): none, as the valence and conduction bands overlap, by at least 0.64 eV. The density of states at the Fermi level, averaged over about 0.1 eV, is 0.29 per eV per atom."]}, "run_times": {"this_calculation": ["LDA single point, 5 runs (8 atoms): from 9 s (200 k-points, light settings) to 43 s (200 k-points, spin-polarised, light settings) on 4 vCPUs (Intel Xeon), summing to 2.0 min.", "LDA relaxation (8 atoms, 245 k-points, 5 steps): 68 s on 4 vCPUs (Intel Xeon).", "LDA single point with band energies, 2 runs (8 atoms, 245 k-points): 14 s (bands at 22 k-points) and 47 s (bands at 114 k-points) on 4 vCPUs (Intel Xeon).", "LDA single point with band energies (8 atoms, 245 k-points, bands at 393 k-points): 17 s on 16 vCPUs (AMD EPYC).", "Together these used 21 vCPU-minutes."]}}